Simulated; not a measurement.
{"property": "core-level binding energies and their shifts (XPS)", "surface": "bare β-Si₃N₄(10-10)", "species": "HBr (hydrogen bromide), adsorbed whole. Its Br is bonded to 1 Si of the surface.", "structure_from": "r²SCAN+rVV10 in our DFT code relaxed it, after a search with a learned potential. It's the lowest structure found in which the adsorbate stays whole, but the search also met a lower product of a reaction. In that functional it lies at -0.70 eV from the clean slab and the free adsorbate.", "series": ["Core levels after adsorption of the hydrogen halides on bare β-Si₃N₄(10-10), changing the halogen"], "slab": "The slab was cut from the bulk crystal, with six planes of Si. Its lowest layers are held at the bulk's places, and their cut bonds are capped with H. Its top was annealed with the learned potential PET-MAD-S 1.6, and r²SCAN+rVV10 then chose among several forms. Here its cell has 36 Si, 48 N, 13 H and Br in all, on 1.32 nm², which makes 0.76 of the added species per nm². This is the cleaved face, on which half of the threefold Si atoms have sunk towards a fourth N. It has states in the gap.", "definition": "A binding energy is the energy that takes one electron out of that atom's core shell, with the other electrons relaxed and the nuclei held, as in the main line of an X-ray photoelectron spectrum (XPS). It counts from the clean face's vacuum level, with the substrate's own lines held where they are on the clean face, as spectra are aligned in practice. A measured spectrum counts from the sample's Fermi level, and so lies several eV lower, so it's the distances between the lines here, the substrate's included, that compare with one. A shift is this line less the other, so that a positive one is a higher binding energy. Its initial-state part is the change in the depth of the shell's Kohn–Sham level without a hole, and its final-state part is the rest, which is negative where the hole is better screened. Satellites, multiplets and vibrations are left out.", "method": "Plane-wave PAW DFT in VASP 6.6.1, in r²SCAN, HSE06 and PBEsol, all on that one structure, with a cutoff of 450 eV, real-space projectors, Gaussian smearing of 0.05 eV, the Γ point, and the Coulomb kernel cut off across the vacuum. The PAW files are Si_GW, N_GW, H and Br_GW. Each energy is the difference of two self-consistent total energies, with and without the hole (ΔSCF). The hole is spherical and has no spin, and the rest of the core is frozen. The runs have no spin. The electron leaves the slab. Our own classical correction turns the thin slab, with a hole in every cell, into a thick solid with one hole. It treats the hole as a charge in a layered dielectric (after Komsa and Pasquarello, Phys. Rev. Lett. 110, 095505, 2013), whose permittivity is the slab's own answer to a field in r²SCAN. With a hole the bands' fillings are held, with few or no empty bands, so VASP's warnings of too few bands and of their order are expected. The energy is minimised until a step gains under 3 meV, or for at most 16 steps (twice, if those still gain over 30), in PBEsol from the ground state's orbitals, and then in each other functional from the last one's. That aims at the state which grows out of the ground state, though where the hole pulls an empty level down, electrons can drift into it. Charges are Bader's, from critic2, and count the hole's own. They're only a rough guide to a shift, since a hole makes its atom's basin swell, and the border between two atoms of one element moves easily. So a species' gain of Bader electrons overstates what the hole draws from the slab, most of all where its atom is bonded to the surface. A bond here is a distance within about 0.4 Å of the sum of two covalent radii.", "scale": "The calculation gives only differences, so each functional is made to match one measured line of each element, which no shift depends on: Br 3d5/2 at 77.36 eV in HBr gas (as given by Beach, 1985); Si 2p3/2 at 107.1 eV in SiH4 gas (our estimate from the 107.3 eV that Ozaki et al., 2016 give for Si 2p, which we take for the doublet's centre); N 1s at 405.52 eV in NH3 gas (as given by Jana and Herbert, 2023).", "known_errors": "Our lab check was on OH, water and small molecules on oxides, half of them on TiO₂. r²SCAN missed 14 measured shifts between two lines of one element in one sample by 0.30 eV on average, or 11% of their mean size (HSE06 by 0.31 eV and PBEsol by 0.29 eV), and by 1.1 at most, and had the right sign in 14 of the 14 of 0.2 eV or more. It missed 4 distances between lines of unlike elements by 0.34 eV on average, or 0.16% (HSE06 by 0.26 eV and PBEsol by 0.53 eV), and by 0.5 at most. That met our own marks. It had no case like this one, with such a species on this sort of substrate, so these values' errors may be larger. On the molecules by which we chose the PAW files, r²SCAN's shifts differed on average from those of all-electron PySCF, whose whole core relaxes, by 0.08 eV for Br (3%; 4 molecules; 0.01 eV in the final-state part alone), 0.18 eV for Si (7%; 6 molecules; 0.11 eV in the final-state part alone) and 0.04 eV for N (1%; 8 molecules; 0.02 eV in the final-state part alone). In tests on a few insulators and semiconductors, a line moved by 0.03 eV on average and 0.16 at most with the holes twice as far apart, at the same coverage (21 holes, in PBEsol); by 0.03 eV on average and 0.10 at most with a thicker slab (9 holes, in PBEsol); by 0.01 eV on average and 0.08 at most with a finer k-mesh (15 holes, in PBEsol); by 0.03 eV on average and 0.13 at most with a cutoff of 600 eV and exact projectors (9 holes, in r²SCAN). Between our thin slabs of one compound, the distance of the substrate's own lines from each other varies by up to about 0.4 eV (0.7 in SrTiO₃). No shift of a surface species from a free molecule was checked against measurements, and such a one also has the error of the face's vacuum level. The lines are for this coverage, and include the field of the species in the other cells. In three PBEsol tests outside metals, a quarter of the coverage moved a line by 0.14 to 0.37 eV, or 14 to 27% of the species' change to the vacuum level. A line also depends on its structure: bonds 0.02 Å shorter moved one molecule's Hf 4f by 0.22 eV.", "substrate": {"about": "Its own lines are of a hole on one atom near the clean slab's middle, which is only 2 Å under its outermost atoms, moved by their initial-state shifts to the mean of that element's atoms there.", "binding_energy_eV": {"Si 2p3/2": {"r²SCAN": 107.39, "HSE06": 107.44, "PBEsol": 107.27}, "N 1s": {"r²SCAN": 403.51, "HSE06": 403.59, "PBEsol": 403.66}}, "standard_deviation_of_those_atoms'_levels_in_r²SCAN_eV": {"Si": 0.34, "N": 0.62}, "electronic_permittivity_in_the_slab's_middle_in_r²SCAN": 4.0, "change_of_the_vacuum_level_from_the_clean_face's_in_r²SCAN_eV": -0.69}, "lines": [{"line": "Br 3d5/2", "atom": "Br1", "which_is": "Br in HBr, bonded to H, and to Si of the surface", "atoms_like_it_with_itself": 1, "bond_lengths_ang": {"H": [1.44], "surface Si": [2.63]}, "height_over_the_clean_face's_outermost_heavy_atom_ang": 2.7, "doubt": "Its energy was slow to settle, probably as electrons drifted into a level that the hole pulls down. So every functional's value may include some or all of that transfer, and a measured line may be split, or lie higher. ", "binding_energy_eV": {"r²SCAN": 77.98, "HSE06": 78.07, "PBEsol": 77.82}, "shifts": [{"from": "free HBr's Br bonded to H", "eV": {"r²SCAN": 0.62, "HSE06": 0.71, "PBEsol": 0.46}, "initial-state_part_in_r²SCAN_eV": 2.61, "final-state_part_in_r²SCAN_eV": -1.99}], "in_r²SCAN": {"bader_charge_without_and_with_the_hole_e": [-0.17, 0.34], "species'_gain_of_bader_electrons_with_the_hole": 0.31, "correction_for_the_hole's_images_already_included_eV": 2.23}}, {"line": "Si 2p3/2", "atom": "Si2", "which_is": "surface Si bonded to 3 N, and to Br of the species", "atoms_like_it_with_itself": 1, "bond_lengths_ang": {"N": [1.65, 1.67, 1.67], "species Br": [2.63]}, "height_over_the_clean_face's_outermost_heavy_atom_ang": 0.2, "binding_energy_eV": {"r²SCAN": 108.26, "HSE06": 108.41, "PBEsol": 108.12}, "shifts": [{"from": "the substrate's own line", "eV": {"r²SCAN": 0.87, "HSE06": 0.97, "PBEsol": 0.85}, "initial-state_part_in_r²SCAN_eV": 0.87, "final-state_part_in_r²SCAN_eV": 0.0}], "in_r²SCAN": {"bader_charge_without_and_with_the_hole_e": [2.97, 2.81], "correction_for_the_hole's_images_already_included_eV": 1.95}}], "agreement_of_the_functionals": {"shifts_whose_sign_they_agree_on": 2, "shifts_whose_sign_they_disagree_on": 0, "their_mean_span": "0.19 eV, or 25% of the shifts' mean size"}, "clean_face's_top_atoms'_binding_energies_in_r²SCAN_eV": ["Si bonded to 3 N, 0.1 Å deep: 108.28", "Si bonded to 4 N, 0.7 Å deep: 106.92", "Si bonded to 4 N, 0.6 Å deep: 108.38"], "structure": {"about": "In Å, with z along the outward normal. The atoms with lines are numbered, and the rest of the species and the slab's nearest atoms follow.", "cell_ang": [[11.558, 0.0, 0.0], [-1.572, 11.451, 0.0], [0.0, 0.0, 20.0]], "atoms": ["Br1 0.00 0.00 0.00", "Si2 0.52 0.60 -2.50", "H -0.90 -1.03 -0.47", "N -0.50 -0.55 -3.08", "N 0.01 2.18 -2.67", "N 2.15 0.32 -2.67", "Si 1.04 3.30 -3.63", "Si 3.12 1.48 -3.63", "Si -1.51 2.67 -3.22", "Si 2.84 -1.13 -3.22", "Si -0.02 -2.21 -3.41", "Si -2.21 -0.29 -3.41", "N 1.92 2.21 -4.69", "N -0.96 -3.30 -2.65", "N -3.15 -1.39 -2.66", "N 1.74 -2.39 -3.18", "N -2.63 1.42 -3.18"]}, "run_times": ["the ground state of a slab in VASP, in PBEsol and then r²SCAN and then HSE06, with its answer to a field (98 atoms): 479 s on 16 vCPUs (Intel Xeon).", "a core hole of a slab in VASP, in PBEsol and then r²SCAN and then HSE06, 2 runs (98 atoms): 271 to 305 s each on 16 vCPUs (Intel Xeon)."]}